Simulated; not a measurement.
{"formula": "Li3PO4", "space_group": "Pmn2_1", "property": "point defect", "of": {"defect": "N on O's site", "site": ["O", "4b", 0.2082, 0.6865, 0.4026]}, "method": {"name": "r²SCAN supercell at one k-point, searched from several starting structures in PBEsol, relaxed in VASP, given its energies by single points in our DFT code, corrected for its size, and set against HSE06's band edges", "program": "VASP 6.6.1 for the supercells' structures, with our DFT code for their energies, our DFT code for the band edges and the permittivity, and pydefect 0.10.1 for the correction", "known_error": "Twenty-four acceptors' levels were 0.26 eV from measured ones on average, and mostly too deep; formation energies were 0.5 eV off for Schottky and Frenkel pairs, nearly all in halides, and a like calculation of neutral oxygen vacancies was 0.8 eV off. All those tests but the oxygen vacancies' had VASP's energies for the supercells, and not our DFT code's. The cells weren't relaxed again in our DFT code, which would usually change the energies only slightly. A capture's relaxation and emission peak are more sensitive to that."}, "notes": ["Each charge's spin was chosen at a k-point that splits degenerate levels, and in PBEsol unless another came close there, so a higher one may be the true one. Only the nearest neighbours are listed, so longer bonds may be left out. HSE06 often makes so wide a gap too narrow, by a few tenths of an eV or, in the widest, by over 2 eV, so levels may lie further from one edge or both than is given, and one just inside the true gap may be missed. The edges' error also passes into the formation energies of charged states, and of those with a shallow or localised carrier.", "The remaining notes are on the crystal's structure and ground state.", "The gap in r²SCAN is typically 20 to 30% too narrow, by our tests."], "values": {"host_band_gap_eV": 8.01, "stable_charges": [1, 0, -1], "transition_levels": [{"charges": "+1/0", "above_valence_band_eV": 1.53, "below_conduction_band_eV": 6.48}, {"charges": "0/-1", "above_valence_band_eV": 3.48, "below_conduction_band_eV": 4.53}], "formation_energy_with_fermi_level_at_valence_band_top_eV": {"+1": null, "0": 2.21, "-1": 5.7}, "formation_energy_with_fermi_level_in_mid_gap_eV": 1.69, "growth_for_these_energies": {"favours_the_defect": "most", "chemical_potentials_from_elements_at_0_K_eV": {"N": -1.03, "O": -4.29}, "in_equilibrium_with": ["N₂ gas at 1000 K and 1 bar", "solid Li₂O from the Materials Project", "solid Li₂PO₂N from the Materials Project"]}, "unpaired_electrons": {"+1": null, "0": 1, "-1": 0}, "capture_of_a_carrier": {"charge_before": 0, "captures": "electron", "zero_phonon_line_eV": 4.53, "relaxation_energy_eV": 1.43, "mean_phonon_energy_meV": 94, "huang_rhys_factor": null, "classical_barrier_to_nonradiative_capture_eV": null, "emission_peak_if_radiative_eV": 3.1, "emission_width_at_300_K_eV": 0.89}}, "structure": {"cell": {"a": 6.086, "b": 5.213, "c": 4.83}, "sites": [["Li", "2a", 0, 0.1581, 0], ["Li", "4b", 0.2473, 0.3272, 0.5009], ["P", "2a", 0, 0.8254, 0.509], ["O", "2a", 0, 0.1065, 0.4072], ["O", "2a", 0, 0.8198, 0.8285], ["O", "4b", 0.2082, 0.6865, 0.4026]], "relaxed_in": "r²SCAN", "starting_structure": "a measured one from the Crystallography Open Database"}, "ground_state": {"method": "r²SCAN", "program": "our DFT code", "energy_above_hull_meV_per_atom": 0, "magnetic_order": "none"}, "notes_on_the_results": {"notes": ["Charges from +1 to −1 were calculated, in a supercell of 128 atoms whose images lie 11.4 Å apart. There, at one mean-value k-point, away from Γ, VASP relaxed 13 defect structures with PBEsol, and then, with r²SCAN, the best at each charge that the defect held. A relaxation stops, often at its first step in the second functional, once it is predicted to gain under 4 meV more in the first or 8 meV in the second, and that gain is counted. One that runs out of steps may have up to 50 meV left. The size correction (after Kumagai and Oba) uses a static permittivity of 5.0 to 5.7 by axis. Of three sites it is on the one that is lowest at a charge of −1, by 0.03 and 0.21 eV in PBEsol. Its other charges were started only there, and on another site its levels may differ.", "Aligned by the mean electrostatic potential, HSE06's valence-band top lies 0.87 eV below r²SCAN's, and its conduction-band bottom 0.32 eV above r²SCAN's, whose gap is 6.82 eV with the supercell's settings. Unless it is said below, a deep level stays put while those edges move, so its depth changes by that edge's shift.", "The formation energies and levels are from single points in our DFT code with r²SCAN, at the same k-point, on the structures that VASP relaxed: the perfect cell's and the defect's at charges of +1, 0 and −1. The elements' energies are our DFT code's too, as the chemical potentials are. The structures, the spins, the orbitals that decide which states count and the relaxation that follows a capture are VASP's. So are r²SCAN's own gap and band edges above.", "At a charge of −1, it has 1 P at 1.55 Å and 3 Li at 1.90 to 1.94 Å, where O had 1 P at 1.55 Å and 3 Li at 1.95 to 2.01 Å. At a charge of 0, with one unpaired electron and 75% of the atoms' spin on one N, it has 1 P at 1.62 Å and 3 Li at 1.98 to 2.12 Å, where O had 1 P at 1.55 Å and 3 Li at 1.95 to 2.01 Å. At a charge of +1, with two unpaired electrons and 74% of the atoms' spin on one N, it has 1 P at 1.69 Å and 3 Li at 2.19 to 2.27 Å, where O had 1 P at 1.55 Å and 3 Li at 1.95 to 2.01 Å.", "At a charge of 0 the defect can capture an electron from the conduction-band bottom, which frees 4.53 eV. The atoms then move, by 1.4 amu^½ Å in mass-weighted distance, and give 1.43 eV to phonons, so the emission peaks at 3.10 eV. Of that relaxation, 0.42 eV is the correction for the cell's size, mostly for the ions' polarisation beyond it. The motion and its forces are only those within the cell. By the forces that set off that motion, the phonons' mean energy is 94 meV. That makes the band 0.86 eV wide at half its height in the cold, and 0.89 eV at 300 K. The classical barrier to capture and the Huang–Rhys factor are too sensitive to the small forces that were left on the initial structure to be given. Any error in HSE06's gap passes into these energies. Stiff modes rule the phonons' mean energy, so a Huang–Rhys factor made from it would be a lower bound. In our tests in GaN, this method's emission peaks were 0.15 to 0.9 eV too low.", "N₂ and O₂ are taken as no richer than at 1000 K and 1 bar, and all else is at 0 K. With the Fermi level less than 2.32 eV below the conduction-band bottom its energy is below zero, so it would form until it had pushed the Fermi level back.", "With two or more holes, this defect may have a lower structure than the search found, since the atoms around it can then bond or move in more ways than were tried. So the values that this is likeliest to change aren't given, and the others are for the structures that were found."]}, "run_times": {"this_property": ["Our DFT code, r²SCAN single point (16 atoms, 72 k-points): 5 s on 4 vCPUs (AMD EPYC 9R45).", "Our DFT code, HSE06 single point with band energies (16 atoms, 36 k-points, bands at 4 k-points): 35 s on 16 vCPUs (AMD EPYC).", "Our DFT code, r²SCAN single point with band energies (16 atoms, 108 k-points, bands at 4 k-points): 9 s on 4 vCPUs (AMD EPYC).", "Our DFT code, r²SCAN DFPT Γ-point phonons, permittivity and Born charges with their ground state (16 atoms, 72 k-points, further k-points of its own for the field's response): 23 s on 16 vCPUs (AMD EPYC).", "pydefect, finite-size charge corrections, 14 runs: 2 to 3 s each on 4 vCPUs (AMD EPYC), summing to 30 s.", "Our DFT code, r²SCAN single point, 4 runs (128 atoms, 1 k-point): from 28 s to 51 s (spin-polarised) on 4 vCPUs (Intel Xeon), summing to 2.7 min.", "Its runs, timed or not, include those on the perfect crystal, and any on an element, but not those behind its hull of competing phases."]}}